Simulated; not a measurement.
{"formula": "AgTaO3", "space_group": "R-3c", "property": "phonon spectrum", "method": {"name": "harmonic phonons by finite displacements in r²SCAN", "program": "Our DFT code for the forces and phonopy 4.13 for the interpolation, with our own scripts for the force constants and sums", "known_error": "In our tests of r²SCAN, 11 of 136 crystals with a measured structure had an imaginary mode, and in 7 crystals whose lowest mode was at 20i to 73i cm⁻¹, VASP's lay within 9 cm⁻¹ of it."}, "notes": ["The force constants are from frozen waves at 4 distinct wavevectors, on a superlattice that is at least 11 Å across.", "The LO–TO splitting is from Born charges and ε∞ found by perturbation theory in our DFT code with r²SCAN.", "The zone's boundary is listed only where a wave doubles the cell.", "The dispersion's lines are in the reciprocal axes of the conventional cell, and run from Γ up to the wave that doubles the primitive cell. A point with * is interpolated, which is least sure for the lowest branches, and can make a real mode imaginary. At ζ = 0 the longitudinal modes have their shift for that direction.", "A negative frequency is an imaginary one.", "Wavevectors q are in the reciprocal axes of the conventional cell.", "The values leave out spin–orbit coupling.", "The remaining notes are on the crystal's structure and ground state.", "r²SCAN puts Cu's and Ag's filled d levels too high, so such a compound's gap is typically 0.8 to 1.5 eV too narrow, and can close."], "caution": "Some of these results are doubtful; see the notes after them.", "values": {"has_imaginary_modes": null, "highest_frequency_cm-1": 927, "optical_frequencies_at_gamma_cm-1": [-12, 45, 45, 73, 79, 79, 82, 101, 101, 129, 129, 206, 206, 219, 234, 258, 258, 282, 395, 422, 422, 507, 524, 524, 584, 584, 927], "frequencies_at_zone_boundary_cm-1": {"q = (0, 1/2, 1)": [18, 26, 32, 65, 68, 76, 79, 88, 98, 142, 156, 161, 202, 204, 226, 265, 277, 291, 316, 326, 341, 345, 420, 437, 475, 496, 506, 602, 828, 887], "q = (1/2, 0, 1/2)": [64, 64, 72, 72, 84, 84, 138, 138, 164, 164, 174, 174, 179, 179, 202, 202, 248, 248, 331, 331, 358, 358, 422, 422, 551, 551, 560, 560, 858, 858], "q = (0, 0, 3/2)": [65, 65, 79, 79, 79, 79, 152, 152, 152, 152, 178, 178, 195, 195, 195, 195, 242, 242, 358, 358, 358, 358, 400, 400, 561, 561, 561, 561, 861, 861]}, "dispersion_cm-1": {"(ζ, 0, 0)": {"ζ = 0": [-12, 0, 0, 0, 45, 73, 79, 79, 82, 98, 101, 101, 129, 205, 206, 219, 234, 238, 258, 282, 395, 407, 422, 422, 507, 524, 584, 584, 762, 927], "ζ = 3/4*": [54, 65, 69, 71, 79, 85, 91, 146, 152, 154, 173, 176, 178, 202, 213, 236, 255, 277, 283, 297, 354, 390, 415, 418, 511, 554, 559, 571, 832, 883], "ζ = 3/2": [18, 26, 32, 65, 68, 76, 79, 88, 98, 142, 156, 161, 202, 204, 226, 265, 277, 291, 316, 326, 341, 345, 420, 437, 475, 496, 506, 602, 828, 887]}, "(ζ, ζ, 0)": {"ζ = 0": [-12, 0, 0, 0, 45, 73, 79, 79, 82, 98, 101, 101, 129, 205, 206, 219, 234, 238, 258, 282, 395, 407, 422, 422, 507, 524, 584, 584, 762, 927], "ζ = 1/3*": [44, 60, 64, 73, 81, 82, 84, 114, 141, 170, 175, 176, 196, 198, 217, 270, 272, 278, 302, 306, 329, 349, 429, 431, 496, 522, 545, 576, 858, 862], "ζ = 1/2": [18, 26, 32, 65, 68, 76, 79, 88, 98, 142, 156, 161, 202, 204, 226, 265, 277, 291, 316, 326, 341, 345, 420, 437, 475, 496, 506, 602, 828, 887]}, "(0, 0, ζ)": {"ζ = 0": [0, 0, 0, 45, 45, 73, 77, 79, 79, 101, 101, 129, 129, 206, 206, 219, 234, 258, 258, 282, 373, 395, 422, 422, 524, 524, 584, 584, 769, 927], "ζ = 3/4*": [56, 56, 67, 69, 84, 84, 107, 111, 111, 129, 129, 160, 160, 219, 222, 224, 224, 270, 276, 276, 386, 398, 408, 408, 530, 530, 584, 584, 798, 911], "ζ = 3/2": [65, 65, 79, 79, 79, 79, 152, 152, 152, 152, 178, 178, 195, 195, 195, 195, 242, 242, 358, 358, 358, 358, 400, 400, 561, 561, 561, 561, 861, 861]}}, "density_of_states": {"bin_width_cm-1": 50, "percent_of_modes": [2, 22, 8, 13, 9, 8, 6, 4, 7, 1, 7, 5, 0, 0, 0, 0, 2, 3, 1], "percent_imaginary": "<0.1"}, "mean_frequency_cm-1": null, "zero_point_energy_meV_per_atom": null, "vibrational_entropy_J_per_K_mol_atoms": null, "isochoric_heat_capacity_J_per_K_mol_atoms": null}, "structure": {"cell": {"a": 5.522, "c": 13.763}, "sites": [["Ag", "6a", 0, 0, 0.25], ["Ta", "6b", 0, 0, 0], ["O", "18e", 0.442, 0, 0.25]], "relaxed_in": "r²SCAN", "starting_structure": "a calculated one from the Materials Project"}, "ground_state": {"method": "r²SCAN", "program": "our DFT code", "energy_above_hull_meV_per_atom": 0, "magnetic_order": "none"}, "notes_on_the_results": {"notes": ["It isn't settled whether any mode is imaginary. The lowest calculated mode is 12i cm⁻¹ at Γ. That mode's stiffness is within the calculation's noise of zero. It has 64% of its kinetic energy on O and 32% on Ta, and moves the atoms mostly along c. O moves furthest.", "The optical frequencies at Γ are without the shift of the longitudinal modes, which takes none above the highest.", "The sums over the modes don't count as values, since they need every mode to be real, which is in doubt. With every imaginary mode taken as a real one of the same size, the sums over the zone give a mean frequency of 288 cm⁻¹, a zero-point energy of 53.6 meV per atom, and at 298 K an entropy of 26.8 and a heat capacity of 20.5 J/(K·mol of atoms). The lowest gap in the spectrum runs from 437 to 475 cm⁻¹."]}, "run_times": {"this_property": ["Our DFT code, r²SCAN single point, 9 runs (10 atoms, 6×6×6 k-mesh): 9 to 42 s each on 4 vCPUs (AMD EPYC), summing to 3.6 min.", "Our DFT code, r²SCAN single point, 21 runs (20 atoms, 108 k-points): 15 to 29 s each on 16 vCPUs (AMD EPYC), summing to 6.8 min.", "Our DFT code, r²SCAN DFPT permittivity and Born charges with their ground state (10 atoms, 5×5×5 k-mesh, further k-points of its own for the field's response): 16 s on 16 vCPUs (AMD EPYC).", "phonopy, phonon spectrum and thermal properties from given force constants (10 atoms): 3 s on 4 vCPUs (Intel Xeon).", "phonopy, phonon density of states from given force constants (10 atoms): 2 s on 4 vCPUs (Intel Xeon).", "phonopy, phonon dispersion from given force constants (10 atoms): 1 s on 4 vCPUs (Intel Xeon).", "Together these used 2.1 vCPU-hours."]}}